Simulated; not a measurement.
{"material": "amorphous In₇₆Sn₂₄ oxide", "family": "amorphous oxide semiconductors", "design": {"base": "In", "second": "Sn", "second_percent": 24, "third": null, "third_percent": 0, "fourth": null, "fourth_percent": 0}, "nominal_atomic_percent": {"In": 29.01, "O": 61.83, "Sn": 9.16}, "method": "One cell of this glass, which learned potentials quenched from the melt and DFT then relaxed. One cell's values scatter about the glass's. Springs kept the hot anions from pairing. So fast a quench leaves more disorder than a real glass has, and the composition may really crystallise or unmix. VASP then calculated the cells in r²SCAN+rVV10 at one k-point, without spin. A cell counts as relaxed if no force is over 0.15 eV/Å. A learned potential proposes how the ions follow a strain or a field, and directions in which it slides are pinned. That can leave one cell's modulus a fifth too high. The moduli are Voigt's averages, an upper bound. Neighbours are counted within 1.32 times the cation's usual distance to its three nearest anions, and their means are over the cations. The mean bond length averages each kind of bond's median. The formation energy is from the elements' crystals and molecules, whose runs had their own cutoff and k-meshes, with no correction. The electrons' responses are plain r²SCAN's. The spectrum is of independent electrons on a finer mesh, with the empty bands raised by HSE06's shift. Tauc's line is fitted where α is 30,000 to 200,000 per cm, and no gap is given where it ends well below the cells' lowest transitions. The index is at 633 nm, from ε∞ in a finite field, with that spectrum's dispersion.", "check_against_measurements": {"summary": "Against measurements on dense films and bulk glasses of oxides and oxynitrides, this method's mean error, and its root-mean-square error in a change, were: density 1% low and 5% (45 cases); Young's modulus 18% low and 21% (29 cases); index 1% high and 3% (34 cases); dielectric constant κ 3% low and 37% (76 cases); Tauc gap 13% low and 23% (31 cases, and 1 with no value). Over amorphous materials of all sorts, they were 1% high and 2% for 50 bond lengths, and 1% high and 13% for 53 coordination numbers. No formation energy or thermal conductivity was compared.", "properties": {"density": {"bar": "met", "least_change_taken_as_resolved": "12%"}, "Young's modulus": {"bar": "missed, with an error in a change of 21% (23% among films), against a bar of 11% and 64% for predicting no change", "least_change_taken_as_resolved": "26%"}, "refractive index": {"bar": "missed, with an error in a change of 4.1% among films, against a bar of 3.5% and 19% for predicting no change", "least_change_taken_as_resolved": "7%"}, "dielectric constant κ": {"bar": "missed, with an error in a change of 37% (45% among films), against a bar of 15% and 90% for predicting no change", "least_change_taken_as_resolved": "57%"}, "mean bond length": {"bar": "missed, with an error in a change of 2.7% among films, against a bar of 2% and 22% for predicting no change", "least_change_taken_as_resolved": "4%"}, "mean coordination number": {"bar": "missed, with an error in a change of 13% (15% among films), against a bar of 10% and 69% for predicting no change", "least_change_taken_as_resolved": "17%"}}}, "atoms_in_the_cell": {"In": 30, "O": 63, "Sn": 9}, "density_g_per_cm3": 6.828, "youngs_modulus_gpa": 118.55, "mean_coordination": 5.59, "mean_bond_length_angstrom": 2.135, "formation_energy_ev_per_atom": -1.811, "bulk_modulus_gpa": 119.019, "shear_modulus_gpa": 44.434, "failures": [], "structure_from_the_learned_potential": {"cubic_cell_side_angstrom": 11.055, "positions_angstrom": {"In": [[8.108, 5.949, 0.862], [1.802, 10.412, 4.782], [6.557, 9.458, 9.522], [2.399, 6.716, 8.658], [7.848, 6.711, 4.314], [6.353, 0.398, 5.173], [0.108, 4.361, 8.847], [2.578, 5.283, 5.45], [8.501, 4.005, 6.119], [6.315, 8.63, 1.986], [10.861, 5.252, 3.358], [7.723, 0.455, 0.923], [1.713, 1.626, 9.675], [4.847, 5.613, 2.406], [4.259, 11.047, 2.437], [7.963, 3.376, 9.447], [8.507, 6.604, 8.777], [4.818, 8.515, 4.916], [5.227, 3.395, 5.241], [5.615, 6.422, 7.008], [10.368, 2.787, 0.912], [1.895, 7.842, 2.732], [8.494, 9.203, 6.345], [4.701, 3.398, 8.181], [5.091, 2.868, 0.563], [1.966, 2.568, 3.069], [10.916, 7.092, 6.038], [4.229, 0.284, 7.646], [1.497, 2.252, 6.295], [9.765, 8.818, 2.636]], "O": [[5.696, 7.179, 3.52], [3.031, 0.953, 3.872], [9.392, 7.013, 10.593], [0.288, 0.804, 5.208], [7.329, 9.576, 0.343], [8.488, 2.226, 1.628], [8.857, 10.758, 2.702], [3.281, 3.536, 6.514], [7.222, 5.338, 10.028], [2.869, 6.169, 1.967], [3.798, 7.749, 9.857], [4.262, 4.891, 0.09], [9.635, 5.584, 5.1], [4.291, 5.529, 8.522], [1.136, 8.826, 6.174], [4.499, 9.305, 1.242], [0.838, 8.176, 8.998], [1.241, 6.087, 10.434], [9.111, 2.751, 4.401], [6.256, 4.436, 6.949], [0.738, 4.075, 1.87], [3.826, 6.976, 6.143], [1.783, 8.776, 0.701], [9.236, 4.843, 7.935], [9.042, 4.778, 2.306], [1.155, 5.686, 7.309], [8.423, 0.108, 5.506], [1.184, 3.67, 4.683], [3.199, 3.09, 1.496], [0.63, 9.769, 3.047], [6.302, 2.122, 3.95], [5.696, 1.031, 1.263], [5.86, 10.073, 3.578], [6.066, 6.841, 0.836], [6.875, 7.724, 5.913], [6.319, 4.207, 1.767], [3.145, 9.113, 3.811], [5.131, 10.076, 6.254], [10.331, 9.512, 0.6], [5.977, 2.902, 9.749], [8.367, 1.233, 10.04], [1.657, 3.644, 10.134], [1.191, 6.532, 4.401], [2.258, 0.191, 6.795], [11.031, 7.109, 1.973], [7.127, 4.699, 4.53], [2.001, 10.552, 9.425], [4.034, 4.56, 4.049], [6.461, 7.471, 8.788], [9.493, 7.763, 7.436], [0.153, 1.402, 2.507], [10.249, 10.534, 7.644], [4.748, 10.347, 9.438], [3.575, 1.83, 8.892], [0.138, 1.139, 10.93], [9.735, 3.963, 10.409], [2.669, 0.219, 0.87], [0.413, 2.394, 8.045], [5.409, 1.744, 6.607], [8.137, 7.526, 2.375], [7.555, 10.284, 7.948], [8.282, 2.422, 7.52], [9.46, 8.274, 4.691]], "Sn": [[8.885, 0.709, 8.213], [0.16, 7.763, 10.971], [5.294, 6.291, 10.149], [7.659, 3.382, 3.042], [2.268, 4.76, 0.625], [0.725, 10.801, 1.238], [1.002, 9.844, 7.86], [9.755, 0.889, 4.047], [3.346, 9.601, 10.712]]}}, "structure_relaxed_by_dft": {"cubic_cell_side_angstrom": 11.032, "positions_angstrom": {"In": [[8.106, 5.916, 0.847], [1.808, 10.395, 4.786], [6.56, 9.466, 9.481], [2.393, 6.692, 8.64], [7.826, 6.693, 4.298], [6.351, 0.398, 5.181], [0.09, 4.355, 8.831], [2.556, 5.27, 5.446], [8.473, 4.003, 6.1], [6.316, 8.607, 1.973], [10.834, 5.241, 3.353], [7.725, 0.449, 0.91], [1.705, 1.615, 9.664], [4.84, 5.589, 2.406], [4.266, 0.003, 2.454], [7.943, 3.372, 9.419], [8.477, 6.594, 8.752], [4.816, 8.502, 4.9], [5.203, 3.385, 5.222], [5.608, 6.415, 6.989], [10.351, 2.789, 0.908], [1.898, 7.827, 2.726], [8.482, 9.191, 6.335], [4.687, 3.395, 8.164], [5.068, 2.843, 0.534], [1.979, 2.587, 3.078], [10.89, 7.079, 6.023], [4.223, 0.292, 7.638], [1.475, 2.251, 6.296], [9.747, 8.797, 2.634]], "O": [[5.684, 7.157, 3.512], [3.034, 0.966, 3.89], [9.364, 7.008, 10.562], [0.282, 0.797, 5.222], [7.328, 9.548, 0.328], [8.474, 2.219, 1.62], [8.852, 10.74, 2.684], [3.255, 3.526, 6.51], [7.191, 5.326, 9.993], [2.874, 6.16, 1.949], [3.78, 7.73, 9.853], [4.241, 4.869, 0.052], [9.602, 5.571, 5.092], [4.276, 5.525, 8.489], [1.147, 8.8, 6.165], [4.497, 9.286, 1.258], [0.841, 8.153, 8.98], [1.23, 6.068, 10.406], [9.082, 2.748, 4.393], [6.257, 4.43, 6.94], [0.742, 4.076, 1.867], [3.82, 6.95, 6.105], [1.783, 8.75, 0.704], [9.22, 4.835, 7.914], [9.018, 4.761, 2.312], [1.141, 5.663, 7.295], [8.424, 0.111, 5.488], [1.149, 3.671, 4.686], [3.187, 3.069, 1.473], [0.632, 9.752, 3.057], [6.273, 2.104, 3.931], [5.695, 1.018, 1.249], [5.875, 10.048, 3.578], [6.054, 6.818, 0.835], [6.867, 7.717, 5.899], [6.298, 4.182, 1.745], [3.149, 9.111, 3.798], [5.106, 10.051, 6.252], [10.313, 9.502, 0.597], [5.971, 2.868, 9.712], [8.392, 1.243, 10.021], [1.628, 3.628, 10.109], [1.19, 6.525, 4.389], [2.252, 0.196, 6.798], [11.006, 7.083, 1.961], [7.079, 4.685, 4.505], [2.002, 10.522, 9.425], [3.982, 4.516, 4.021], [6.441, 7.476, 8.761], [9.475, 7.747, 7.425], [0.166, 1.41, 2.516], [10.234, 10.47, 7.663], [4.733, 10.318, 9.418], [3.563, 1.834, 8.891], [0.13, 1.134, 10.912], [9.695, 3.994, 10.409], [2.669, 0.222, 0.894], [0.357, 2.358, 8.04], [5.398, 1.747, 6.595], [8.129, 7.5, 2.359], [7.548, 10.314, 7.917], [8.264, 2.418, 7.483], [9.447, 8.26, 4.684]], "Sn": [[8.92, 0.734, 8.189], [0.156, 7.749, 10.944], [5.281, 6.29, 10.124], [7.63, 3.364, 3.027], [2.26, 4.748, 0.613], [0.723, 10.79, 1.252], [1.022, 9.816, 7.85], [9.74, 0.892, 4.041], [3.347, 9.58, 10.708]]}}, "run_times": ["melt and quench on the learned potential PET-MAD-S 1.6 (with VASP's single points, to correct its pressure), 4 runs (97 atoms): 2,740 to 5,584 s each on 16 vCPUs (AMD EPYC).", "r²SCAN+rVV10 relaxation in VASP, 6 runs (97 to 102 atoms): 399 to 4,395 s each on 16 vCPUs (AMD EPYC, Intel Xeon).", "r²SCAN response to a field in VASP, 4 runs (97 to 102 atoms): 1,731 to 3,404 s each on 16 vCPUs (AMD EPYC).", "r²SCAN+rVV10 force constants in VASP, 4 runs (97 to 102 atoms): 808 to 1,463 s each on 16 vCPUs (AMD EPYC, Intel Xeon).", "r²SCAN+rVV10 elastic constants in VASP, 6 runs (97 to 102 atoms): 1,297 to 2,434 s each on 16 vCPUs (AMD EPYC, Intel Xeon).", "HSE06 levels in VASP, 4 runs (97 to 102 atoms): 196 to 709 s each on 16 vCPUs (AMD EPYC, Intel Xeon).", "r²SCAN optical spectrum in VASP, 4 runs (97 to 102 atoms): 1,379 to 2,690 s each on 16 vCPUs (AMD EPYC, Intel Xeon).", "melt and quench on the learned potential PET-MAD-S 1.6, 2 runs (102 atoms): 2,707 to 4,583 s each on 16 vCPUs (Intel Xeon)."]}